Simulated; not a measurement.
{"formula": "Lu2WO6", "space_group": "P2/c", "property": "point defect", "of": {"defect": "interstitial H"}, "method": {"name": "r²SCAN supercell at one k-point, searched from several starting structures in PBEsol, corrected for its size, and set against HSE06's band edges", "program": "VASP 6.6.1, with our DFT code for the band edges and the permittivity, and pydefect 0.10.1 for the correction"}, "notes": ["Charges from +1 to −1 were calculated, in a supercell of 72 atoms whose images lie 9.2 Å apart. There, at one mean-value k-point, away from Γ, VASP relaxed eleven defect structures with PBEsol, and then, with r²SCAN, the best at each charge that the defect held. A relaxation stops, often at its first step in the second functional, once it is predicted to gain under 4 meV more in the first or 8 meV in the second, and that gain is counted. One that runs out of steps may have up to 50 meV left. The size correction (after Kumagai and Oba) uses a static permittivity of 16 to 29 by axis.", "Only its likeliest places were calculated, so a lower one may have been missed. Only the nearest neighbours are listed, so longer bonds may be left out. In such a compound of W, HSE06's gap may be too wide as well as too narrow, and the levels' depths err with it. The edges' error also passes into the formation energies of charged states, and of those with a shallow or localised carrier.", "The remaining notes are on the crystal's structure and ground state.", "In a wide-gap oxide of Ti, V, Nb, Ta, Mo or W, the gap in r²SCAN is typically 0 to 15% below the measured edge of absorption, by our tests.", "With spin–orbit coupling a gap in r²SCAN is usually too narrow, so it needn't be nearer the real one than the gap without."], "caution": "Some of these results are doubtful; see the notes after them.", "structure": {"cell": {"a": 7.536, "b": 5.258, "c": 11.195, "beta": 104.74}, "sites": [["Lu", "2e", 0, 0.1833, 0.25], ["Lu", "2f", 0.5, 0.2395, 0.25], ["Lu", "4g", 0.2963, 0.3167, 0.9213], ["W", "4g", 0.2213, 0.2438, 0.6132], ["O", "4g", 0.012, 0.142, 0.8863], ["O", "4g", 0.1326, 0.3466, 0.4499], ["O", "4g", 0.2105, 0.4827, 0.2291], ["O", "4g", 0.2894, 0.036, 0.7744], ["O", "4g", 0.3476, 0.0332, 0.0696], ["O", "4g", 0.4396, 0.4588, 0.604]], "relaxed_in": "r²SCAN", "starting_structure": "a measured one from the Crystallography Open Database"}, "values": {"host_band_gap_eV": 4.71, "stable_charges": [1, 0, -1], "transition_levels": [{"charges": "+1/0", "above_valence_band_eV": 3.65, "below_conduction_band_eV": 1.07, "kind": "electron localised at the defect"}, {"charges": "0/-1", "above_valence_band_eV": null, "below_conduction_band_eV": null}], "formation_energy_with_fermi_level_at_valence_band_top_eV": {"+1": -2.2, "0": 1.44, "-1": 5.77}, "formation_energy_with_fermi_level_in_mid_gap_eV": 0.15, "growth_for_these_energies": {"favours_the_defect": "most", "chemical_potentials_from_elements_at_0_K_eV": {"H": -0.71}, "in_equilibrium_with": ["H₂ gas at 1000 K and 1 bar"]}, "unpaired_electrons": {"+1": 0, "0": 1, "-1": 0}, "capture_of_a_carrier": {"charge_before": 0, "captures": "hole", "zero_phonon_line_eV": 3.65, "relaxation_energy_eV": 0.83, "mean_phonon_energy_meV": 84, "huang_rhys_factor": 9.9, "classical_barrier_to_nonradiative_capture_eV": 2.39, "emission_peak_if_radiative_eV": 2.82, "emission_width_at_300_K_eV": 0.65}}, "ground_state": {"method": "r²SCAN", "program": "our DFT code", "energy_above_hull_meV_per_atom": 0, "magnetic_order": "none"}, "notes_on_the_results": {"notes": ["Aligned by the mean electrostatic potential, HSE06's valence-band top lies 0.84 eV below r²SCAN's, and its conduction-band bottom 0.44 eV above r²SCAN's, whose gap is 3.43 eV with the supercell's settings. These values leave out spin–orbit coupling, which narrows the ground state's gap by 0.16 eV. Unless it is said below, a deep level stays put while those edges move, so its depth changes by that edge's shift.", "At the level (+1/0) the electron is localised on a single W (one with 6 O neighbours). Its energy is taken from the orbital that it fills, in the distorted cell with that orbital empty, since r²SCAN would spread it out, and moves with the conduction-band bottom from r²SCAN to HSE06. The level (0/−1) isn't settled, since if the localised electron comes out too deep, it comes out too near the conduction band. The crossing (+1/−1) doesn't depend on that, and lies 3.98 eV above the valence-band top.", "At a charge of +1, it has 1 O at 1.00 Å. At a charge of −1, it has 1 W at 1.70 Å and 2 O at 2.03 Å. At a charge of 0 the defect has the localised electron. 72% of its orbital is on one W, with 7% on one O nearby. The W's 6 bonds to O, of 1.85 to 2.03 Å, lengthen by between 0.01 and 0.08 Å.", "At a charge of 0 the defect can capture a hole from the valence-band top, which frees 3.65 eV. The atoms then move, by 1.9 amu^½ Å in mass-weighted distance, and give 0.83 eV to phonons, so the emission peaks at 2.82 eV. Of that relaxation, 0.30 eV is the correction for the cell's size, mostly for the ions' polarisation beyond it. The motion and its forces are only those within the cell. By the forces that set off that motion, the phonons' mean energy is 84 meV, and so the Huang–Rhys factor is 9.9. That makes the band 0.62 eV wide at half its height in the cold, and 0.65 eV at 300 K. The two states' parabolas cross 2.4 eV up, which is the classical barrier to capture without light. Any error in HSE06's gap passes into these energies. Stiff modes rule the phonons' mean energy, so the Huang–Rhys factor is a lower bound. In our tests in GaN, this method's emission peaks were 0.15 to 0.9 eV too low.", "By this method an electron also traps itself in the perfect crystal, by 0.65 eV, so no more than the rest of its depth binds it to the defect.", "These numbers aren't settled, and are only for information. Counted from the valence-band top, the runs put the level (0/−1) at 4.32 eV.", "H₂ is taken as no richer than at 1000 K and 1 bar, and all else is at 0 K. Steam and hydrogen's other gaseous compounds are counted only as solids at 0 K, so in a crystal that hydrogen reduces easily the true formation energy is higher. With the Fermi level less than 2.20 eV above the valence-band top its energy is below zero, so it would form until it had pushed the Fermi level back.", "The remaining notes are on the crystal's structure and ground state.", "Learned potentials relaxed some other structures of this formula and put them higher, and DFT didn't calculate them, so one may still be lower.", "The ground state's band edges weren't searched for again with spin–orbit coupling, so its gap with that may be too wide."], "on_the_method": {"known_error": "This sort of defect wasn't checked systematically, but donors' levels deeper than 0.1 eV were 0.4 eV from measured ones on average, and anion vacancies' 0.6 eV; formation energies were 0.5 eV off for Schottky and Frenkel pairs, nearly all in halides, and a like calculation of neutral oxygen vacancies was 0.8 eV off."}}, "run_times": {"this_property": ["Our DFT code, r²SCAN single point (36 atoms, 24 k-points): 49 s on 4 vCPUs (Intel Xeon Platinum 8488C).", "Our DFT code, HSE06 single point with band energies (36 atoms, 12 k-points, bands at 3 k-points): 3.9 min on 16 vCPUs (AMD EPYC).", "Our DFT code, r²SCAN single point with band energies (36 atoms, 50 k-points, bands at 4 k-points): 32 s on 4 vCPUs (Intel Xeon 6975P-C).", "Our DFT code, r²SCAN DFPT Γ-point phonons, permittivity and Born charges with their ground state (36 atoms, 24 k-points, further k-points of its own for the field's response): 1.8 min on 16 vCPUs (AMD EPYC).", "pydefect, finite-size charge corrections, 18 runs: 2 to 4 s each on 4 vCPUs (AMD EPYC), summing to 53 s.", "Its runs, timed or not, include those on the perfect crystal, and any on an element, but not those behind its hull of competing phases."]}}